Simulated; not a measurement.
{"formula": "Pt2Si", "space_group": "P-62m", "property": "Raman spectrum", "method": {"name": "harmonic modes at Γ, from force constants by perturbation theory in r²SCAN", "program": "The DFT code, with our own scripts for the modes and their symmetries", "known_error": "In our tests on 8 metals, half of 23 measured Raman lines were met within 2.1%, but three were 13 to 15% off; none of those crystals had an imaginary mode at Γ."}, "notes": ["Only a few kinds of bond are examined in naming a mode's motion, so it may also stretch others.", "The lines' areas aren't calculated.", "The k-points can move a metal's low modes far: in our tests a denser mesh raised one by half in one metal, and made a large imaginary one real in another.", "The values leave out spin–orbit coupling.", "The remaining notes are on the crystal's structure and ground state.", "A real form can lie above another if it is made at high pressure or temperature. DFT can also misrank two forms, as r²SCAN puts rutile above anatase, and hcp Co above bcc."], "caution": "Some of these results are doubtful; see the notes after them.", "values": {"lines_allowed_by_symmetry": 10, "strongest_line_cm-1": null, "strongest_line_percent_of_area": null, "strongest_line_efficiency_1e-9_per_cm_per_sr": null, "total_efficiency_1e-9_per_cm_per_sr": null, "lines": [{"frequency_cm-1": 60, "symmetry": "E′", "kinetic_energy_and_motion": "Pt 98%"}, {"frequency_cm-1": 81, "symmetry": "A1′", "kinetic_energy_and_motion": "Pt 100%"}, {"frequency_cm-1": 103, "symmetry": "E′", "kinetic_energy_and_motion": "Pt 95%"}, {"frequency_cm-1": 109, "symmetry": "E″", "kinetic_energy_and_motion": "Pt 100%"}, {"frequency_cm-1": 114, "symmetry": "E″", "kinetic_energy_and_motion": "Pt 100%"}, {"frequency_cm-1": 147, "symmetry": "E′", "kinetic_energy_and_motion": "Pt 96%"}, {"frequency_cm-1": 161, "symmetry": "A1′", "kinetic_energy_and_motion": "Pt 100%"}, {"frequency_cm-1": 327, "symmetry": "E′", "kinetic_energy_and_motion": "Si 93%; stretches Pt–Si"}, {"frequency_cm-1": 374, "symmetry": "E′", "kinetic_energy_and_motion": "Si 94%; stretches Pt–Si"}, {"frequency_cm-1": 389, "symmetry": "E′", "kinetic_energy_and_motion": "Si 95%; stretches Pt–Si"}], "optical_modes_by_where_symmetry_allows_them": {"Raman": "2A1′ + 2E″", "infrared": "3A2″", "Raman and infrared": "6E′", "neither Raman nor infrared": "A1″ + 2A2′"}}, "structure": {"cell": {"a": 6.473, "c": 3.612}, "sites": [["Pt", "3f", 0.3814, 0, 0], ["Pt", "3g", 0.7238, 0, 0.5], ["Si", "1a", 0, 0, 0], ["Si", "2d", "1/3", "2/3", 0.5]], "relaxed_in": "r²SCAN", "starting_structure": "a calculated one from the Materials Project"}, "ground_state": {"method": "r²SCAN", "program": "dft", "energy_above_hull_meV_per_atom": 122, "magnetic_order": "none"}, "notes_on_the_results": {"notes": ["In r²SCAN the crystal has no gap, so any laser would be in resonance.", "An imaginary frequency means that in r²SCAN the crystal would distort along that vibration. Moving the atoms along the vibration at 44i cm⁻¹ would lower the space group to P31m.", "An imaginary mode, A2″ at 44i cm⁻¹, isn't Raman-active, and so isn't among the lines.", "Its harmonic spectrum, by frozen waves, has a mode of 44i cm⁻¹ at Γ, so the crystal may distort at 0 K, and all of this is for the undistorted structure.", "The remaining notes are on the crystal's structure and ground state.", "The crystal lies 122 meV per atom above another structure of this formula, a measured one (COD 1539010) in space group I4/mmm."]}, "run_times": {"this_property": ["r²SCAN DFPT Γ-point phonons with their ground state (9 atoms, 896 k-points): 12 min on 16 vCPUs (AMD EPYC)."]}}